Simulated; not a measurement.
{"material": "amorphous Ge₃₄As₂₈Te₃₈", "nominal_atomic_percent": {"As": 28.0, "Ge": 34.0, "Te": 38.0}, "how_its_cells_were_made": "A learned potential (a NEP) cooled 6 melts of about 100 atoms (starting temperature 1200 K) at 0.7 K/ps, under 0.3 GPa, and another, PET-MAD, annealed them. VASP, in r²SCAN+rVV10 without spin, then relaxed each glass's atoms and volume at 0 K. The melts were cooled under a load, which was chosen to bring six trial glasses near their measured densities. So fast a quench leaves more disorder than a real glass has, and the composition may really crystallise or unmix.", "cell": "Number 4 of 6. One cell's values scatter about the glass's.", "atoms_in_the_cell": {"As": 28, "Ge": 34, "Te": 38}, "structure": {"method": "A learned potential's quench, last relaxed in r²SCAN+rVV10 by our DFT code.", "cubic_cell_side_angstrom": 14.44, "positions_angstrom": {"As": [[12.72, 6.53, 11.15], [9.26, 7.99, 11.69], [10.05, 13.82, 13.32], [5.4, 13.82, 12.83], [9.52, 4.05, 11.83], [14.07, 6.53, 1.19], [7.97, 11.05, 11.22], [11.78, 14.31, 8.06], [11.33, 10.32, 1.14], [2.32, 9.06, 7.82], [0.61, 9.84, 6.18], [11.79, 6.88, 2.01], [11.36, 6.11, 14.13], [13.65, 0.88, 6.75], [8.99, 6.94, 13.94], [8.17, 0.67, 10.44], [5.68, 1.49, 1.14], [7.29, 10.84, 5.86], [1.12, 10.21, 1.54], [4.5, 13.68, 10.56], [10.68, 2.1, 8.36], [3.65, 3.15, 11.54], [6.91, 2.24, 9.03], [3.6, 11.19, 8.12], [13.31, 13.58, 11.1], [7.19, 1.08, 12.68], [7.33, 4.25, 10.53], [3.84, 0.91, 14.0]], "Ge": [[4.63, 1.62, 9.84], [10.05, 11.2, 3.08], [9.96, 8.03, 7.29], [5.98, 3.21, 12.34], [7.1, 7.03, 10.93], [11.84, 0.78, 12.29], [14.42, 2.22, 2.72], [4.86, 4.31, 4.02], [1.84, 12.84, 7.44], [4.85, 10.84, 6.0], [13.04, 8.19, 9.27], [10.32, 0.58, 2.58], [11.75, 12.52, 0.15], [2.53, 4.86, 3.2], [6.85, 13.03, 10.08], [7.58, 8.61, 6.88], [11.26, 2.66, 10.72], [1.43, 11.99, 14.3], [4.42, 1.87, 3.26], [13.63, 8.0, 6.93], [1.17, 0.61, 8.32], [4.34, 12.71, 4.49], [2.76, 13.74, 1.06], [9.15, 9.29, 0.46], [2.1, 0.84, 2.94], [3.43, 7.59, 11.36], [10.38, 6.06, 10.71], [0.41, 8.49, 14.32], [13.7, 12.19, 13.13], [10.23, 13.88, 6.09], [13.88, 5.31, 5.18], [11.43, 3.73, 0.55], [3.48, 9.9, 0.92], [6.19, 7.06, 5.44]], "Te": [[3.69, 5.25, 9.96], [10.35, 12.18, 11.24], [6.1, 8.6, 9.01], [8.47, 13.2, 2.59], [0.89, 6.09, 7.3], [11.43, 11.63, 5.26], [5.73, 0.38, 4.99], [10.65, 1.82, 4.78], [1.26, 3.29, 4.94], [9.39, 2.16, 0.69], [7.94, 12.68, 7.65], [8.27, 9.27, 2.97], [13.95, 11.72, 7.64], [7.45, 11.02, 13.79], [7.02, 5.71, 3.32], [5.83, 4.05, 0.37], [0.97, 0.72, 10.94], [12.6, 13.78, 2.23], [10.89, 9.75, 8.99], [4.95, 7.88, 1.45], [3.23, 2.04, 7.67], [1.76, 6.59, 13.16], [1.82, 3.51, 1.09], [4.15, 8.69, 4.69], [11.6, 7.83, 5.24], [13.31, 2.1, 14.05], [4.75, 12.14, 1.91], [9.87, 5.6, 8.2], [12.84, 3.3, 7.43], [13.13, 9.65, 12.68], [1.78, 13.12, 4.73], [4.94, 5.03, 6.56], [13.53, 4.11, 10.93], [0.87, 9.28, 10.08], [1.03, 7.06, 3.38], [5.6, 7.09, 13.08], [11.93, 4.39, 3.05], [3.3, 10.76, 12.89]]}}, "density": {"method": "The volume that VASP's r²SCAN+rVV10 gave after the learned potential's quench.", "known_error": "It was about 4% under the measured density in 32 chalcogenide glasses and films.", "g_per_cm3": 5.19}, "thermal_conductivity": {"method": "Calculated by the harmonic theory of Allen and Feldman, in r²SCAN+rVV10 without spin, by our plane-wave PAW DFT code. That relaxed the cell's atoms again at its volume, to 0.003 eV/Å, and found its force constants by perturbation theory, at 300 eV and Γ. They were interpolated to 4×4×4 wavevectors. The long-ranged forces of the Born charges are left out in this cell, where the filled and empty levels at that k-point, which may be a defect's, lie within 0.5 eV, and the levels there are smeared by 0.05 eV. A mode's diffusivity sums its couplings to the others by the heat flux, and we gave that sum's delta function a Gaussian's standard deviation of 0.38 meV, which is four spacings of the lower half of the modes. The modes have Bose–Einstein statistics, and the structure is frozen at every temperature. Anharmonicity, the long free paths of sound waves, any electrons' heat and a film's interfaces are left out.", "known_error": "It usually reads low, and it failed its check on changes. For about 35 chalcogenide glasses and films at room temperature, it gave a median of about 0.75 of the measured value, and 0.6 to 1.15 for eight in ten. Most bulk selenides read about 0.7, as did Ge₂Sb₂Te₅, the best-measured film, while one laboratory's films and two Te-rich glasses mostly read high. It followed the changes among bulk Ge–Ga–Se glasses, but among like tellurides it did worse than assuming none. Other temperatures are unchecked, and many such glasses soften or crystallise below 600 K.", "at_300_k_w_per_m_k": 0.159, "along_x_y_and_z_at_300_k_w_per_m_k": [0.139, 0.177, 0.161], "by_temperature_w_per_m_k": {"100 K": 0.145, "150 K": 0.153, "200 K": 0.156, "250 K": 0.158, "300 K": 0.159, "400 K": 0.16, "500 K": 0.16, "600 K": 0.161}}, "run_times": ["r²SCAN+rVV10 relaxation, perturbation theory and Allen–Feldman sums in our DFT code (100 atoms): 1,046 s on 16 vCPUs (AMD EPYC)."]}